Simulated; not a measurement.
{"formula": "ZrCo2Si2", "space_group": "I4/mmm", "property": "phonon spectrum", "method": {"name": "harmonic phonons by finite displacements in r²SCAN", "program": "The DFT code for the forces and phonopy 4.13 for the interpolation, with our own scripts for the force constants and sums", "known_error": "In our tests on crystals that r²SCAN makes metals without moments, the entropy at 298 K was typically 2% from the measured one and at worst 13% too low (13 crystals), the highest optical frequency at Γ, without any longitudinal shift, typically 4% and at worst 14% (14), and the zone's boundary wasn't tested."}, "notes": ["The force constants are from frozen waves at 10 distinct wavevectors, on a superlattice that is at least 10 Å across.", "The electrons are smeared by 0.15 eV, which weakens any anomaly that comes from the Fermi surface.", "The sums over the modes are given whether or not the crystal survives to each temperature, and leave out anharmonicity, thermal expansion and the electrons' part.", "The k-points can move a metal's low modes far: in our tests a denser mesh raised one by half in one metal, and made a large imaginary one real in another.", "An instability that the Fermi surface causes between the calculated wavevectors could be missed, as could a weak one to a uniform strain.", "The Debye temperature is that of a Debye spectrum with the same mean frequency, and can lie far from the usual one, which rests on the sound waves.", "The dispersion's lines are in the reciprocal axes of the conventional cell, and run from Γ up to the wave that doubles the primitive cell. A point with * is interpolated, which is least sure for the lowest branches, and can make a real mode imaginary.", "Wavevectors q are in the reciprocal axes of the conventional cell."], "values": {"has_imaginary_modes": false, "highest_frequency_cm-1": 510, "optical_frequencies_at_gamma_cm-1": [172, 172, 183, 241, 256, 256, 380, 418, 418, 427, 427, 510], "frequencies_at_zone_boundary_cm-1": {"q = (0, 0, 1)": [126, 126, 128, 128, 143, 204, 259, 261, 261, 366, 409, 409, 429, 429, 479], "q = (1/2, 0, 1/2)": [132, 156, 161, 163, 196, 203, 203, 252, 274, 380, 410, 412, 416, 419, 471], "q = (1/2, 1/2, 0)": [144, 148, 148, 171, 186, 203, 252, 255, 278, 403, 408, 412, 413, 416, 478]}, "dispersion_cm-1": {"(ζ, 0, 0)": {"ζ = 0": [0, 0, 0, 172, 172, 183, 241, 256, 256, 380, 418, 418, 427, 427, 510], "ζ = 1/4*": [95, 102, 136, 168, 178, 188, 232, 242, 265, 383, 417, 419, 420, 423, 491], "ζ = 1/2": [137, 154, 162, 172, 192, 196, 204, 255, 274, 382, 407, 413, 417, 418, 470], "ζ = 3/4*": [125, 132, 147, 156, 180, 196, 242, 247, 279, 363, 413, 416, 418, 423, 475], "ζ = 1": [126, 126, 128, 128, 143, 204, 259, 261, 261, 366, 409, 409, 429, 429, 479]}, "(ζ, ζ, 0)": {"ζ = 0": [0, 0, 0, 172, 172, 183, 241, 256, 256, 380, 418, 418, 427, 427, 510], "ζ = 1/8*": [62, 68, 110, 174, 176, 180, 235, 252, 261, 380, 419, 419, 422, 427, 500], "ζ = 1/4": [112, 125, 160, 163, 183, 217, 227, 236, 267, 384, 412, 418, 420, 424, 482], "ζ = 3/8*": [138, 148, 156, 169, 177, 215, 241, 261, 263, 394, 410, 415, 417, 418, 477], "ζ = 1/2": [144, 148, 148, 171, 186, 203, 252, 255, 278, 403, 408, 412, 413, 416, 478]}, "(0, 0, ζ)": {"ζ = 0": [0, 0, 0, 172, 172, 183, 241, 256, 256, 380, 418, 418, 427, 427, 510], "ζ = 1/4*": [38, 38, 62, 168, 168, 181, 243, 256, 256, 378, 416, 416, 428, 428, 504], "ζ = 1/2": [73, 73, 114, 159, 159, 180, 248, 257, 257, 374, 413, 413, 429, 429, 492], "ζ = 3/4*": [103, 103, 139, 145, 145, 193, 255, 260, 260, 369, 410, 410, 429, 429, 482], "ζ = 1": [126, 126, 128, 128, 143, 204, 259, 261, 261, 366, 409, 409, 429, 429, 479]}}, "density_of_states": {"bin_width_cm-1": 40, "percent_of_modes": [0, 1, 3, 16, 16, 9, 15, 0, 0, 7, 27, 5, 2]}, "mean_frequency_cm-1": 282, "mean_frequency_by_element_cm-1": {"Zr": 153, "Co": 253, "Si": 376}, "debye_temperature_of_the_mean_frequency_K": 541, "widest_gap_cm-1": 79, "branch_groups": [{"branches": 9, "range_cm-1": [0, 284], "kinetic_energy_percent": {"Co": 53, "Zr": 33, "Si": 14}}, {"branches": 5, "range_cm-1": [363, 429], "kinetic_energy_percent": {"Si": 77, "Co": 23}}, {"branches": 1, "range_cm-1": [469, 510], "kinetic_energy_percent": {"Si": 92}}], "zero_point_energy_meV_per_atom": 52.5, "vibrational_free_energy_meV_per_atom": {"50 K": 52, "100 K": 51, "200 K": 41, "298 K": 23, "600 K": -73, "1000 K": -258}, "vibrational_entropy_J_per_K_mol_atoms": {"50 K": 0.8, "100 K": 4.8, "200 K": 14.2, "298 K": 22.0, "600 K": 37.8, "1000 K": 50.2}, "isochoric_heat_capacity_J_per_K_mol_atoms": {"50 K": 2.6, "100 K": 9.3, "200 K": 17.7, "298 K": 21.1, "600 K": 23.9, "1000 K": 24.5}, "isochoric_specific_heat_at_298_K_J_per_g_K": 0.397, "mean_on_site_force_constant_N_per_m": {"Zr": 133, "Co": 252, "Si": 250}, "rms_displacement_along_one_axis_at_298_K_Å": {"Zr": 0.064, "Co": 0.057, "Si": 0.06}, "rms_displacement_along_one_axis_at_0_K_Å": {"Zr": 0.036, "Co": 0.036, "Si": 0.043}, "rms_displacement_by_axis_at_298_K_Å": {"Zr": {"c": 0.068, "perpendicular to c": 0.062}, "Co": {"c": 0.063, "perpendicular to c": 0.054}, "Si": {"c": 0.059, "perpendicular to c": 0.061}}}, "structure": {"cell": {"a": 3.72, "c": 9.598}, "sites": [["Zr", "2a", 0, 0, 0], ["Co", "4d", 0, 0.5, 0.25], ["Si", "4e", 0, 0, 0.3772]], "relaxed_in": "r²SCAN", "starting_structure": "a calculated one from the Materials Project"}, "ground_state": {"method": "r²SCAN", "program": "dft", "energy_above_hull_meV_per_atom": 0, "magnetic_order": "none"}, "notes_on_the_results": {"notes": ["The zone's boundary is listed only where a wave doubles the cell. The softest mode there has 91% of its kinetic energy on Zr, and moves the atoms mostly perpendicular to c. Zr moves furthest."]}, "run_times": {"this_property": ["r²SCAN single point (5 atoms, 2,048 k-points): 13 s on 4 vCPUs (AMD EPYC).", "r²SCAN single point, 35 runs: from 16 s (5 atoms, 2,048 k-points) to 93 s (20 atoms, 512 k-points) on 16 vCPUs (AMD EPYC), summing to 31 min.", "phonopy, phonon spectrum and thermal properties from given force constants (5 atoms): 2 s on 4 vCPUs (AMD EPYC).", "phonopy, phonon density of states from given force constants (5 atoms): 2 s on 4 vCPUs (AMD EPYC).", "phonopy, phonon dispersion from given force constants (5 atoms): 1 s on 4 vCPUs (AMD EPYC).", "Together these used 8.3 vCPU-hours."]}}